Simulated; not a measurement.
{"formula": "SiC", "space_group": "P6_3mc", "property": "vacancy", "of": {"defect": "C vacancy", "site": ["C", "2b", "1/3", "2/3", 0.0418], "charge": 0}, "method": {"name": "r²SCAN supercell, relaxed in a fixed cell", "program": "dft", "known_error": "In 25 pure metals the vacancy's energy was 0.3 eV from the measured one on average and up to 1.1 eV off, and five vacancies other than O's in compounds with a gap were 0.2 to 1.1 eV too low; no alloy or metallic compound was checked, and of magnetic compounds only two oxides, whose O vacancies were 0.3 and 0.9 eV too high."}, "notes": ["It is in a supercell of 108 atoms that repeats every 9.2 Å.", "In the compound the chemical potential of C is at most its element's, and wherever it is lower, the vacancy costs less by as much.", "Only the neutral defect was calculated, though in a crystal with a gap a charged one may cost less.", "An element's sites are numbered in the order in which the structure lists them.", "The remaining notes are on the crystal's structure and ground state.", "The gap in r²SCAN is typically 20 to 30% too narrow, by our tests."], "caution": "The crystal's structure or ground state is in some doubt; see the notes after the results.", "values": {"formation_energy_with_its_atom_put_in_its_element_eV": 4.93, "the_same_with_no_atom_moved_eV": 5.19, "element_as": "graphite (space group P6_3/mmc)", "change_of_net_moment_muB": 0.0}, "structure": {"cell": {"a": 3.079, "c": 15.106}, "sites": [["Si", "2a", 0, 0, 0], ["Si", "2b", "1/3", "2/3", 0.1668], ["Si", "2b", "1/3", "2/3", 0.8333], ["C", "2a", 0, 0, 0.3746], ["C", "2b", "1/3", "2/3", 0.0418], ["C", "2b", "1/3", "2/3", 0.7083]], "relaxed_in": "r²SCAN", "starting_structure": "a measured one from the Crystallography Open Database"}, "ground_state": {"method": "r²SCAN", "program": "dft", "energy_above_hull_meV_per_atom": 0, "magnetic_order": "none"}, "notes_on_the_results": {"notes": ["Of the sites that DFT relaxed, the cheapest is C2. The energy with no atom moved is rough, since it adds the gain by relaxing as found on the relaxation's coarser k-points.", "Relaxing moves the nearest atoms: 4 Si by 0.04 Å inwards on average.", "The crystal's gap in r²SCAN is 2.39 eV, and the vacancy leaves 2.0 electrons in it, about 1.2 eV above the valence band (from 0.9 to 1.4 eV in this cell).", "A learned potential (PET-OMat) gave DFT its first guesses, and found no other low minimum by pushing the atoms around this vacancy. DFT also started with the vacancy's four neighbours drawn together in two pairs. That gave the lowest form. In it the two shortest distances between those neighbours are 2.71 to 2.86 Å and the other four 3.09 to 3.17 Å, against 3.08 Å in the crystal. Such a search can miss a still lower form. Also relaxed: C3 from a starting structure with its neighbours drawn together in pairs, 0.06 eV higher (its largest move is Si's 0.23 Å and its highest filled level lies about 1.2 eV above the valence band); C1 from a starting structure with its neighbours drawn together in pairs, 0.14 eV higher (its largest move is Si's 0.20 Å and its highest filled level lies about 1.2 eV above the valence band); C3 from its first guess, 0.21 eV higher (its largest move is Si's 0.04 Å and its highest filled level lies about 1.8 eV above the valence band); C1 from its first guess, 0.21 eV higher; C2 from its first guess, 0.23 eV higher. Part of that comparison is only on the relaxation's coarser k-points.", "The remaining notes are on the crystal's structure and ground state.", "One structure of this formula that might lie lower, SiC (a second form in space group R3m, with 98 atoms in its primitive cell), went uncalculated, so the energy above the hull may be too low."]}, "run_times": {"this_property": ["The learned potential PET-OMat, relaxations of a supercell with a vacancy (107 atoms, 3 defect positions): 55 s on 16 vCPUs (AMD EPYC).", "r²SCAN relaxation in a fixed cell, 7 runs (2×2×2 k-mesh): from 59 s (107 atoms, 5 steps) to 4.3 min (108 atoms, 4 steps) on 16 vCPUs, summing to 17 min.", "r²SCAN relaxation in a fixed cell, 3 runs (107 atoms, 2×2×2 k-mesh): from 7.8 min (5 steps) to 22 min (8 steps) on 4 vCPUs (Intel Xeon), summing to 39 min.", "r²SCAN single point, 10 runs (107 atoms, spin-polarised): from 27 s to 9.7 min (both of those: 2×2×2 k-mesh) on 16 vCPUs, summing to 28 min.", "r²SCAN single point, 14 runs: from 4 s (12 atoms, 72 k-points) to 12 min (107 atoms, 2×2×2 k-mesh, spin-polarised) on 4 vCPUs (Intel Xeon), summing to 98 min.", "Together these used 21 vCPU-hours.", "Its runs, timed or not, include those on the perfect crystal, but not any shared ones behind its element's energy."]}}